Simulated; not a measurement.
{"formula": "CuAuGa2O4", "space_group": "P-6m2", "property": "Pockels effect", "method": {"name": "r²SCAN perturbation theory for χ⁽²⁾, the Raman tensors, the Born charges and the vibrations at Γ, in a clamped cell at 0 K and at low optical frequency", "program": "The DFT code, with our own scripts for combining those by Veithen, Gonze and Ghosez's formula", "known_error": "In our tests on three crystals whose gaps in r²SCAN are under 1.5 eV, CdSe's r was 0.9 times the measured one, GaAs's 1.4 times, and CuCl's had the wrong sign."}, "notes": ["r is in Voigt's notation, with x along a and z along c. Symmetry gives the entries that aren't listed, and all change sign in the inverted crystal.", "Each largest value is over all polarisations of the light and directions of the field. The field's sense, which isn't given, is the one that makes r positive, and its parts' signs follow that.", "A field E changes the refractive index n by −n³rE/2.", "Copper's filled 3d levels lie too high in r²SCAN, which often makes the gap far too narrow, so the electrons' response may be several times too large.", "The values leave out spin–orbit coupling.", "The remaining notes are on the crystal's structure and ground state.", "r²SCAN binds monovalent Cu in oxides too weakly against divalent Cu and the metal, by about 0.1 eV for each Cu atom in our test against measurement. So it makes Cu₂O unstable against CuO and Cu, though the real one is stable.", "r²SCAN puts Cu's and Ag's filled d levels too high, so such a compound's gap is typically 0.8 to 1.5 eV too narrow, and can close."], "values": {"largest_r_pm_per_V": 0.11, "largest_n3r_pm_per_V": 2.16, "largest_n3r_over_the_permittivity_along_the_field_pm_per_V": 0.17, "of_the_largest_r": {"light_polarised": "along a", "field": "at θ = 90° from z and φ = 90° from x", "electrons_part_pm_per_V": 0.1, "ions_part_pm_per_V": 0.01, "clamped_permittivity_along_the_field": 12.3, "vibrations_that_give_most": [{"frequency_cm-1": 394, "part_pm_per_V": 0.01, "kinetic_energy": "94% on O"}]}, "r_pm_per_V": {"r22": -0.11}, "electrons_parts_pm_per_V": {"r22": -0.1}, "ions_parts_pm_per_V": {"r22": -0.01}, "refractive_indices_for_light_polarised": {"across c": 2.677, "along c": 2.257}}, "structure": {"cell": {"a": 2.986, "c": 11.879}, "sites": [["Cu", "1a", 0, 0, 0], ["Au", "1d", "1/3", "2/3", 0.5], ["Ga", "2i", "2/3", "1/3", 0.2402], ["O", "2g", 0, 0, 0.1556], ["O", "2h", "1/3", "2/3", 0.3236]], "relaxed_in": "r²SCAN", "starting_structure": "a calculated one from the Open Quantum Materials Database"}, "ground_state": {"method": "r²SCAN", "program": "dft", "energy_above_hull_meV_per_atom": 77, "magnetic_order": "none"}, "notes_on_the_results": {"notes": ["The electrons' response keeps r²SCAN's own gap, which is about 0.7 eV on its k-mesh, though a mesh can miss the band edges. The cell is clamped, as above its acoustic resonances, so the part that a piezoelectric strain adds is left out.", "The product n³r is largest for about the same light and field as r.", "The ratio of n³r to the clamped permittivity along the field is largest for about the same light and field as r."]}, "run_times": {"this_property": ["r²SCAN DFPT Raman tensors and χ⁽²⁾ with their ground state (8 atoms, 128 k-points, 676-point k-mesh for the density and further k-points of its own for the field's response): 1.9 min on 16 vCPUs (Intel Xeon).", "r²SCAN DFPT Γ-point phonons, permittivity and Born charges with their ground state (8 atoms, 243 k-points, further k-points of its own for the field's response): 52 s on 16 vCPUs (Intel Xeon).", "Together these used 43 vCPU-minutes."]}}